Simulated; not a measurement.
{"formula": "RbLiCoO3", "space_group": "Cmcm", "property": "relaxed structure and formation energy", "method": {"name": "r²SCAN+U (U = 2.3 eV on Co)", "program": "dft", "known_error": "On oxides and halides with a U in our tests, it missed measured formation enthalpies by 0.03 eV per atom and volumes by 1% on average. Its competing phases and elements may have used any of our builds. Put on one zero, their energies agreed within 0.13 meV per atom in nine of ten, but about one magnetic run in fifty ended in another state."}, "notes": ["A learned potential took the relaxation's first steps, and DFT finished it. No distortion of lower symmetry was looked for, except any that an order of spins or orbitals brings, so the crystal may be unstable against one.", "The hull is built from a list of measured and predicted phases of these elements, in the same method. Most of those were relaxed by a learned potential and then loosely by DFT, which in a few left the potential's cell as it was.", "The energies of the metals with a U, and of O₂, F₂ and Cl₂, each have a shift that is fitted to measured formation enthalpies.", "A label such as O1 counts that element's sites, in the structure's order.", "The formation energy is relative to bcc Rb, bcc Li, Co's fitted energy and O₂'s fitted energy.", "Our list of phases has no other structure of this formula, so none was compared.", "In our tests on oxides, the gap in r²SCAN with a U missed measured ones by 0.5 eV on average, and was about as often too wide as too narrow.", "r²SCAN+U can choose the wrong magnetic order, or give one to a crystal that really has none."], "caution": "Some of these results are doubtful; see the notes after them.", "structure": {"cell": {"a": 5.507, "b": 10.102, "c": 5.377}, "sites": [["Rb", "4c", 0, 0.2328, 0.25], ["Li", "4c", 0, 0.9242, 0.25], ["Co", "4c", 0, 0.5507, 0.25], ["O", "4c", 0, 0.7251, 0.25], ["O", "8e", 0.276, 0, 0]], "relaxed_in": "r²SCAN+U (U = 2.3 eV on Co)", "before_relaxation": {"source": "a calculated one from the Alexandria database", "space_group": "Cmcm", "cell": {"a": 5.558, "b": 10.31, "c": 5.422}, "sites": [["Rb", "4c", 0, 0.2342, 0.25], ["Li", "4c", 0, 0.9242, 0.25], ["Co", "4c", 0, 0.551, 0.25], ["O", "4c", 0, 0.723, 0.25], ["O", "8e", 0.2767, 0, 0]]}}, "values": {"formation_energy_eV_per_atom": -1.449, "energy_above_hull_meV_per_atom": 100, "band_gap_eV": 0.63, "gap_is_direct": true, "least_direct_gap_eV": 0.63, "density_g_per_cm3": 4.43, "volume_Å3_per_atom": 12.47, "magnetic_order": "antiferromagnetic", "kind_of_order_is_decided_in_this_method": true, "net_moment_μB_per_formula_unit": 0.0, "dimensions_of_bonding": 3, "is_polar": false, "nearest_neighbours_Å": {"Co–O": 1.76, "Li–O": 2.01, "Rb–O": 2.72}, "neighbours": {"Rb": "12 O (4 at 2.72 to 2.75 and 8 at 3.11 to 3.26 Å), 3 Li at 3.12 Å and 1 Co at 3.21 Å [distorted RbO₁₂ cuboctahedron]", "Li": "5 O (1 at 2.01 and 4 at 2.17 Å) [LiO₅ square pyramid]", "Co": "5 O (1 at 1.76 and 4 at 1.90 Å) [CoO₅ square pyramid]", "O1": "1 Co at 1.76 Å, 1 Li at 2.01 Å and 4 Rb (2 at 2.72 and 2 at 2.75 Å)", "O2": "2 Co at 1.90 Å (99° apart), 2 Li at 2.17 Å and 4 Rb (2 at 3.11 and 2 at 3.26 Å)"}, "shortest_distances_of_other_pairs_Å": {"Co–Co": 2.88, "Li–Co": 3.04, "Li–Li": 3.09, "Rb–Rb": 3.86}, "lowest_mixture_of_other_formulas": [{"formula": "LiCoO2", "space_group": "R-3m", "share_of_atoms": 0.5, "formation_energy_eV_per_atom": -1.699, "structure_is_from": "the Materials Project"}, {"formula": "Rb6Co2O7", "space_group": "P2_1/c", "share_of_atoms": 0.312, "formation_energy_eV_per_atom": -1.422, "structure_is_from": "the Materials Project"}, {"formula": "RbO2", "space_group": "I4/mmm", "share_of_atoms": 0.125, "formation_energy_eV_per_atom": -1.022, "structure_is_from": "the Materials Project"}, {"formula": "Li2O", "space_group": "Fm-3m", "share_of_atoms": 0.062, "formation_energy_eV_per_atom": -2.031, "structure_is_from": "the Materials Project"}], "energy_above_that_mixture_meV_per_atom": 100}, "notes_on_the_results": {"notes": ["Through its 5 O, Li shares edges with 2 Li and 2 Co, and corners with 5 Co. Through its 5 O, Co shares edges with 2 Li and 2 Co, and corners with 5 Li. That count leaves out Rb.", "Occupations of the d shells' natural orbitals, out of 1 for each spin, with U = 2.3 eV on Co: Co, majority 1.00 × 3, 0.99, 0.66 and minority 1.00, 0.40, 0.35, 0.33, 0.32.", "The electrons with a U may settle in several states, and this is the lowest that a search found in this cell.", "The band gap is direct, at the zone-boundary point k = (0.5, 0.5, 0.5). Here k is in the reciprocal axes of the conventional cell."]}, "run_times": {"relaxation_and_ground_state": ["The learned potential PET-OMat, first guess at the structure, which DFT may not use (12 atoms): 10 s on 4 vCPUs (AMD EPYC).", "r²SCAN+U single point, 14 runs: from 10 s (12 atoms, 36 k-points, spin-polarised, light settings) to 46 s (24 atoms, 48 k-points, spin-polarised, light settings) on 4 vCPUs (Intel Xeon), summing to 5.3 min.", "r²SCAN+U single point, 5 runs (24 atoms, spin-polarised, light settings): from 12 s (48 k-points) to 23 s (64 k-points) on 16 vCPUs (Intel Xeon), summing to 94 s.", "r²SCAN+U search for the lowest filling of the orbitals, 2 runs (12 atoms, 3×3×3 k-mesh, spin-polarised, light settings): 14 to 60 s each on 4 vCPUs (Intel Xeon).", "r²SCAN+U relaxation (12 atoms, 256 k-points, spin-polarised, 7 steps): 24 s on 16 vCPUs (Intel Xeon).", "r²SCAN+U single point with band energies (12 atoms, 256 k-points, bands at 138 k-points, spin-polarised): 22 s on 16 vCPUs (Intel Xeon).", "r²SCAN+U single point with band energies (12 atoms, 256 k-points, bands at 5 k-points, spin-polarised): 49 s on 4 vCPUs (Intel Xeon).", "Together these used 67 vCPU-minutes."]}}